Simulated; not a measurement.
{"material": "amorphous SiO₂/largely crystalline HfO₂ with an oxide layer of 50% Nb and 50% Sc, at 10.9×10¹⁴ cations/cm²", "family": "thinner and thicker dipole layers between amorphous silica and largely crystalline hafnia", "design": {"dopant": "Nb", "codopant": "Sc", "share": 50, "cations": 12}, "added_cations_1e14_per_cm2": {"Nb": 5.44, "Sc": 5.44}, "method": "Learned potentials made this structure. NEP89 quenched the two films, and PET-MAD relaxed them, and then, with every mass set to 25 u, melted the middle of the stack at 5000 K, held it at 3200 K for 4.5 ps, cooled it to 1400 K in 9 ps and then to 100 K, and relaxed it. r²SCAN at 500 eV (PAW, Γ point, dipole correction) then relaxed it for up to 12 steps, towards 0.12 eV/Å. Atoms tagged 0 stayed where the potentials put them, and those tagged 2 moved as one body. The undoped stacks' and crystalline oxides' values were calculated beforehand in the DFT code, with the same PAW files. A threshold shift is the vacuum step of a blank, which is the same stack with a layer of HfO₂, less this stack's. The blank's layer has as many cations as this one. What HSE06 adds to the blank is taken from a blank with eight. No cell was tested for whether bonds still join the silica to the hafnia.", "check_against_measurements": "At this dose the method failed its check. With La, Al and Y, mean shifts from the blank were 0.37 V off, where predicting no shift gives 0.29, though the three came out in the measured order. From the stack with no layer, which wasn't the check's zero, they were 0.20 V off. The measured values were interpolated or scaled from other doses, and the other elements and quantities are unchecked at this one. No measured shift was compared for Nb. Measured with Sc alone, in other stacks: −0.05 V for a whole film of its oxide, with fixed charge taken out (Adachi et al., ECS Transactions 11(4), 157, 2007).", "limits": "There is no silicon channel, gate metal or fixed charge, and the layer was put at the interface by hand. The potentials have no explicit long-range electrostatics. PET-MAD's energies favour large dipoles more than r²SCAN's do, so it probably exaggerates differences between layers. The slab's free faces can set its gap. The melt's height is fixed by an assumed volume for each oxide, which the added thickness mostly repeats.", "note": "This is one small glass. Its step scatters from glass to glass by 0.6 to 1.2 V, depending on the layer, so only the mean of many is a prediction. A state's shares are as the DFT code divides it among the atoms, and another division would give other shares.", "zero_of_the_shifts": "The blank only adds HfO₂ to HfO₂, which should shift nothing, yet its vacuum step lies 0.41 ± 0.05 V from that of the stack with no layer, for an unknown cause. So the zero of these shifts is unsure by about that much, and those from the blank were mostly more negative than the measured ones. This layer's mean shift is negative from the blank and positive from the stack with no layer, so the calculation doesn't show which way it moves a threshold.", "threshold_shift_of_all_cells_V": {"mean": -0.199, "standard_error": 0.065, "cells": 128, "mean_from_the_stack_with_no_layer": 0.211}, "r2SCAN": {"vacuum_step_hafnia_less_silica_eV": -1.567, "slab_gap_eV": 3.606, "highest_filled_state_shares": {"O": 0.95, "Si": 0.0, "Hf": 0.03, "Sc": 0.01, "Nb": 0.01}, "lowest_empty_state_shares": {"O": 0.33, "Si": 0.0, "Hf": 0.1, "Sc": 0.01, "Nb": 0.56}, "threshold_shift_V": -0.415, "largest_force_left_eV_per_angstrom": 0.367, "dopants": {"Nb": {"effective_coordination_number": 4.43, "oxygen_bond_angstrom": 1.914, "share_of_its_oxygens_on_Si": 0.17, "share_of_its_oxygens_on_Hf": 0.66}, "Sc": {"effective_coordination_number": 5.01, "oxygen_bond_angstrom": 2.078, "share_of_its_oxygens_on_Si": 0.27, "share_of_its_oxygens_on_Hf": 0.62}}, "Si_O_Si_bridges": 42, "oxygens_on_one_Si": 12, "O_O_bonds": 0}, "structure_from_the_learned_potentials": {"cell_angstrom": [10.5, 10.5, 31.0], "elements": "O Si O O O O O O O O O O O Si Si Si O O Si Si O O O O Si Si O Si Si O Si O Si O O O O Si O Si Si O O O Si O O O O O Si O O O O O O O Si O Si O Si O O Si Si Si Si O O O Hf O O Hf Hf O O O O O O O O O O O O Hf O O O Hf O Hf O O O O O O Hf O Hf O O Hf Hf Hf O O Hf O O O Hf Hf O O O O Hf O Hf Hf O Hf O Hf O Hf O O Hf Hf O O O Hf O O O Hf O O O O O O Sc O Nb O Nb O O O O O Sc Sc O O Sc O Nb O Sc O Nb O O O O O Sc O Nb Nb", "tags": "011001110001000011001101111100011001001110000010100101100001111000110011111211222221112122211112112122211122112122221122112121221122211222111212111111111111111111111111111111111111", "positions_angstrom": [[9.02, 7.674, 6.27], [0.682, 9.338, 16.134], [3.493, 7.437, 10.633], [6.569, 7.898, 8.88], [5.704, 0.952, 7.921], [7.193, 7.053, 18.466], [7.844, 5.258, 12.896], [2.58, 1.93, 9.567], [7.184, 9.766, 6.332], [5.627, 4.313, 5.704], [6.888, 3.154, 7.588], [9.339, 2.802, 12.427], [9.786, 10.264, 6.229], [10.114, 6.482, 6.608], [3.222, 9.884, 6.55], [6.782, 3.162, 5.96], [9.99, 7.61, 13.013], [1.71, 6.355, 13.736], [4.653, 4.762, 6.969], [9.652, 3.538, 6.244], [5.962, 6.014, 10.741], [1.111, 6.717, 11.064], [3.261, 10.345, 8.102], [5.77, 2.755, 9.957], [6.321, 5.485, 12.259], [2.362, 6.418, 10.061], [2.066, 9.839, 10.391], [0.584, 6.51, 12.593], [9.175, 4.836, 8.866], [6.327, 1.685, 5.47], [5.993, 0.391, 6.398], [7.056, 10.237, 10.196], [3.263, 8.981, 11.169], [0.166, 2.249, 6.103], [3.303, 5.57, 6.545], [10.469, 5.028, 12.61], [5.41, 5.811, 7.935], [2.508, 6.942, 6.962], [4.59, 9.827, 10.78], [5.315, 2.679, 11.509], [7.715, 8.872, 9.582], [2.224, 7.022, 8.554], [3.272, 8.268, 6.47], [9.987, 6.098, 8.2], [8.67, 9.215, 6.76], [1.891, 0.118, 5.928], [8.358, 8.152, 10.88], [4.352, 3.371, 7.806], [5.835, 1.261, 12.062], [10.084, 5.055, 5.798], [0.534, 0.724, 6.632], [9.801, 4.311, 10.215], [1.067, 7.062, 6.25], [3.095, 8.927, 12.751], [5.954, 3.877, 12.35], [8.748, 9.251, 8.382], [8.274, 3.358, 5.388], [9.363, 3.619, 7.828], [5.638, 2.512, 8.394], [3.728, 2.911, 11.632], [5.994, 10.264, 11.432], [5.583, 6.404, 13.377], [10.3, 3.802, 11.618], [4.597, 10.316, 5.83], [0.81, 0.624, 8.262], [6.348, 6.304, 9.135], [2.533, 3.183, 10.595], [2.11, 6.58, 15.287], [2.168, 0.381, 9.151], [7.698, 5.417, 9.13], [5.78, 8.144, 15.671], [2.599, 4.761, 10.061], [8.475, 0.217, 15.881], [5.448, 8.677, 20.252], [8.115, 6.46, 21.276], [1.992, 0.88, 25.179], [0.522, 9.559, 19.146], [6.884, 3.807, 15.215], [3.741, 7.278, 25.611], [3.741, 10.086, 25.551], [7.24, 10.087, 25.559], [7.243, 2.029, 25.61], [3.742, 4.836, 25.556], [0.481, 9.525, 21.339], [9.898, 0.943, 19.471], [3.186, 6.396, 21.359], [8.982, 4.883, 23.603], [4.224, 0.618, 17.728], [8.991, 7.604, 23.795], [8.991, 0.882, 25.181], [5.49, 10.131, 23.598], [4.264, 7.016, 18.803], [9.907, 6.915, 17.939], [6.494, 2.772, 20.228], [8.542, 3.677, 19.834], [1.992, 6.13, 25.184], [5.742, 4.831, 20.117], [4.883, 3.066, 18.574], [8.981, 10.131, 23.597], [1.846, 8.001, 19.368], [7.24, 4.838, 25.565], [5.491, 4.882, 23.602], [5.493, 0.881, 25.183], [7.374, 9.147, 21.975], [7.402, 7.915, 20.281], [2.467, 2.694, 21.0], [3.742, 2.026, 25.609], [0.243, 3.467, 24.083], [9.031, 0.01, 21.448], [1.901, 4.654, 21.264], [1.989, 4.878, 23.601], [2.145, 2.355, 17.532], [3.744, 8.716, 24.08], [1.993, 2.352, 23.792], [5.492, 7.603, 23.798], [1.989, 10.127, 23.596], [0.851, 5.706, 18.378], [8.953, 4.731, 21.482], [0.24, 10.086, 25.549], [0.243, 7.278, 25.609], [7.377, 1.035, 20.945], [7.33, 2.244, 18.283], [0.242, 8.715, 24.079], [8.657, 1.716, 14.439], [7.242, 3.472, 24.086], [5.815, 2.769, 16.628], [7.243, 7.28, 25.612], [3.743, 3.467, 24.083], [0.232, 3.889, 22.07], [3.315, 1.824, 19.099], [0.244, 2.027, 25.608], [8.99, 6.133, 25.186], [5.494, 2.354, 23.797], [6.577, 0.985, 15.988], [2.904, 1.08, 16.009], [5.493, 6.132, 25.187], [8.992, 2.355, 23.795], [0.241, 4.837, 25.554], [10.462, 3.942, 18.051], [1.695, 0.708, 21.772], [0.374, 5.558, 20.321], [1.992, 7.601, 23.794], [3.584, 9.241, 21.827], [7.241, 8.721, 24.083], [9.849, 9.271, 17.119], [7.895, 6.525, 15.828], [1.647, 5.389, 16.366], [1.17, 2.954, 11.459], [9.732, 4.174, 15.095], [8.268, 9.193, 14.602], [0.788, 3.345, 16.202], [6.474, 9.269, 12.628], [9.243, 2.411, 18.524], [1.445, 2.025, 14.835], [3.498, 7.906, 20.393], [9.004, 9.06, 19.841], [2.086, 0.296, 19.806], [9.664, 1.779, 16.808], [1.249, 7.888, 15.776], [3.685, 6.846, 15.269], [4.509, 8.445, 14.062], [10.416, 1.26, 13.557], [7.308, 3.579, 21.976], [7.443, 9.473, 17.256], [5.492, 9.863, 16.661], [4.872, 1.474, 20.618], [4.607, 5.169, 18.742], [5.375, 4.97, 17.025], [5.61, 10.302, 21.489], [10.452, 1.348, 22.063], [8.307, 7.679, 17.142], [0.147, 10.254, 14.93], [9.506, 10.354, 12.358], [1.638, 10.107, 17.195], [2.697, 4.805, 19.213], [4.2, 2.519, 15.641], [5.86, 6.21, 15.418], [3.982, 10.056, 15.228], [8.582, 8.876, 12.738], [8.36, 3.729, 14.048]]}, "structure_after_r2SCAN": {"cell_angstrom": [10.5, 10.5, 31.0], "elements": "O Si O O O O O O O O O O O Si Si Si O O Si Si O O O O Si Si O Si Si O Si O Si O O O O Si O Si Si O O O Si O O O O O Si O O O O O O O Si O Si O Si O O Si Si Si Si O O O Hf O O Hf Hf O O O O O O O O O O O O Hf O O O Hf O Hf O O O O O O Hf O Hf O O Hf Hf Hf O O Hf O O O Hf Hf O O O O Hf O Hf Hf O Hf O Hf O Hf O O Hf Hf O O O Hf O O O Hf O O O O O O Sc O Nb O Nb O O O O O Sc Sc O O Sc O Nb O Sc O Nb O O O O O Sc O Nb Nb", "tags": "011001110001000011001101111100011001001110000010100101100001111000110011111211222221112122211112112122211122112122221122112121221122211222111212111111111111111111111111111111111111", "positions_angstrom": [[9.02, 7.674, 6.27], [0.592, 9.578, 16.05], [3.33, 7.402, 10.769], [6.569, 7.898, 8.88], [5.704, 0.952, 7.921], [6.933, 7.341, 18.035], [7.838, 5.294, 12.681], [2.603, 1.919, 9.586], [7.184, 9.766, 6.332], [5.627, 4.313, 5.704], [6.888, 3.154, 7.588], [9.259, 2.874, 12.359], [9.786, 10.264, 6.229], [10.114, 6.482, 6.608], [3.222, 9.884, 6.55], [6.782, 3.162, 5.96], [9.757, 7.519, 13.002], [1.634, 6.837, 13.564], [4.653, 4.762, 6.969], [9.652, 3.538, 6.244], [5.858, 5.96, 10.66], [0.89, 6.809, 10.944], [3.261, 10.345, 8.102], [5.758, 2.753, 9.956], [6.29, 5.482, 12.159], [2.222, 6.44, 10.067], [2.047, 9.835, 10.376], [0.468, 6.588, 12.498], [9.175, 4.836, 8.866], [6.327, 1.685, 5.47], [5.993, 0.391, 6.398], [7.04, 10.27, 10.18], [3.237, 8.992, 11.161], [0.166, 2.249, 6.103], [3.303, 5.57, 6.545], [10.689, 5.012, 12.621], [5.41, 5.811, 7.935], [2.508, 6.942, 6.962], [4.61, 9.69, 10.646], [5.249, 2.698, 11.486], [7.691, 8.892, 9.571], [2.224, 7.022, 8.554], [3.272, 8.268, 6.47], [9.987, 6.098, 8.2], [8.67, 9.215, 6.76], [1.891, 0.118, 5.928], [8.258, 8.184, 10.915], [4.352, 3.371, 7.806], [5.646, 1.231, 12.014], [10.084, 5.055, 5.798], [0.534, 0.724, 6.632], [9.822, 4.387, 10.232], [1.067, 7.062, 6.25], [3.154, 9.186, 12.733], [5.982, 3.845, 12.336], [8.748, 9.251, 8.382], [8.274, 3.358, 5.388], [9.363, 3.619, 7.828], [5.638, 2.512, 8.394], [3.687, 3.045, 11.613], [5.926, 10.266, 11.363], [5.509, 6.427, 13.195], [10.31, 3.828, 11.621], [4.597, 10.316, 5.83], [0.81, 0.624, 8.262], [6.348, 6.304, 9.135], [2.462, 3.195, 10.584], [2.07, 6.917, 15.099], [2.168, 0.381, 9.151], [7.698, 5.417, 9.13], [5.825, 8.378, 15.683], [2.43, 4.782, 10.076], [8.229, 0.488, 15.925], [5.23, 9.529, 19.487], [7.919, 7.251, 20.618], [1.758, 1.699, 24.773], [0.34, 10.238, 18.925], [6.697, 3.84, 15.095], [3.507, 8.098, 25.205], [3.507, 10.905, 25.146], [7.006, 10.907, 25.153], [7.009, 2.848, 25.204], [3.508, 5.656, 25.151], [0.267, 10.264, 21.151], [9.745, 1.624, 19.262], [3.024, 7.023, 20.907], [8.748, 5.702, 23.197], [4.13, 1.262, 17.512], [8.757, 8.424, 23.39], [8.757, 1.702, 24.776], [5.256, 10.95, 23.192], [4.009, 7.626, 18.343], [9.521, 7.08, 17.228], [6.261, 3.444, 19.92], [8.325, 4.337, 19.458], [1.758, 6.95, 24.778], [5.432, 5.467, 19.814], [4.698, 3.623, 18.358], [8.747, 10.951, 23.191], [1.63, 8.681, 19.137], [7.006, 5.658, 25.159], [5.257, 5.702, 23.196], [5.259, 1.701, 24.777], [7.095, 9.807, 21.498], [7.212, 8.711, 19.536], [2.194, 3.421, 20.648], [3.508, 2.846, 25.203], [0.009, 4.287, 23.678], [8.783, 0.695, 21.099], [1.648, 5.403, 20.814], [1.755, 5.698, 23.195], [1.976, 2.769, 17.203], [3.51, 9.536, 23.674], [1.759, 3.172, 23.386], [5.258, 8.423, 23.392], [1.755, 10.947, 23.19], [0.594, 6.219, 17.824], [8.678, 5.532, 21.036], [0.006, 10.906, 25.143], [0.009, 8.098, 25.203], [7.14, 1.734, 20.613], [7.116, 2.767, 18.018], [0.008, 9.535, 23.673], [8.448, 1.72, 14.297], [7.008, 4.292, 23.68], [5.495, 2.93, 16.482], [7.009, 8.1, 25.206], [3.509, 4.287, 23.677], [-0.019, 4.717, 21.658], [3.079, 2.521, 18.879], [0.01, 2.847, 25.202], [8.756, 6.952, 24.781], [5.26, 3.174, 23.391], [6.333, 1.093, 15.987], [2.767, 1.368, 15.802], [5.259, 6.951, 24.781], [8.758, 3.175, 23.389], [0.007, 5.656, 25.148], [10.325, 4.373, 17.676], [1.389, 1.557, 21.462], [0.187, 6.263, 19.77], [1.758, 8.421, 23.388], [3.55, 9.787, 21.447], [7.007, 9.541, 23.677], [9.737, 9.616, 16.993], [7.61, 6.531, 15.386], [1.599, 5.606, 15.98], [1.104, 2.872, 11.424], [9.487, 4.28, 14.921], [8.215, 9.255, 14.785], [0.707, 3.668, 15.867], [6.394, 9.347, 12.648], [9.027, 3.002, 18.227], [1.239, 2.22, 14.608], [3.318, 8.554, 19.964], [8.921, 9.746, 19.569], [1.926, 0.964, 19.569], [9.427, 2.039, 16.646], [1.251, 8.077, 15.972], [3.635, 7.213, 15.084], [4.544, 8.866, 14.091], [10.27, 1.309, 13.454], [7.082, 4.376, 21.591], [7.263, 9.754, 17.454], [5.27, 10.053, 16.93], [4.619, 2.185, 20.406], [4.381, 5.758, 18.378], [5.047, 5.237, 16.69], [5.391, 10.956, 21.062], [10.149, 2.139, 21.718], [7.913, 7.899, 16.522], [0.25, 10.257, 14.652], [9.314, 10.331, 12.306], [1.5, 10.52, 17.026], [2.508, 5.311, 18.791], [4.026, 2.749, 15.238], [5.612, 6.37, 15.175], [3.879, 10.228, 15.344], [8.447, 8.868, 12.768], [8.132, 3.754, 13.912]]}, "run_times": ["melt and quench of 2 cells with the learned potential PET-MAD, 64 runs (180 atoms): 2,268 to 5,567 s each on 4 vCPUs (AMD EPYC, Intel Xeon).", "r²SCAN relaxation, 128 runs (180 atoms): 93 to 1,139 s each on 16 vCPUs (AMD EPYC, Intel Xeon).", "HSE06 single point, 4 runs (180 atoms): 490 to 1,133 s each on 16 vCPUs (AMD EPYC, Intel Xeon)."]}